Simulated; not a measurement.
{"formula": "GaTe", "space_group": "P6_3/mmc", "property": "vacancy", "of": {"defect": "Ga vacancy", "charge": 0}, "method": {"name": "r²SCAN+rVV10 supercell, relaxed in a fixed cell", "program": "dft", "known_error": "In 25 pure metals the vacancy's energy was 0.3 eV from the measured one on average and up to 1.1 eV off, and five vacancies other than O's in compounds with a gap were 0.2 to 1.1 eV too low; no alloy or metallic compound was checked, and of magnetic compounds only two oxides, whose O vacancies were 0.3 and 0.9 eV too high."}, "notes": ["It is in a supercell of 72 atoms that repeats every 12.2 Å.", "In the compound the chemical potential of Ga is at most its element's, and wherever it is lower, the vacancy costs less by as much.", "This functional tends to spread holes that may really be localised, with a distortion and a deep level, and no starting structure was made to localise a single one.", "Only the neutral defect was calculated, though in a crystal with a gap a charged one may cost less.", "The values leave out spin–orbit coupling.", "The remaining notes are on the crystal's structure and ground state.", "Without spin–orbit coupling, a narrow gap in r²SCAN+rVV10 of a compound of Sb, Te, Hg or Tl can be too wide as well as too narrow."], "caution": "Some of these results are doubtful; see the notes after them.", "values": {"formation_energy_with_its_atom_put_in_its_element_eV": 1.72, "the_same_with_no_atom_moved_eV": 2.58, "element_as": "α-Ga (space group Cmce)", "change_of_net_moment_muB": null}, "structure": {"cell": {"a": 4.068, "c": 16.986}, "sites": [["Ga", "4f", "1/3", "2/3", 0.1786], ["Te", "4f", "1/3", "2/3", 0.6044]], "relaxed_in": "r²SCAN+rVV10", "starting_structure": "a calculated one from the Materials Project"}, "ground_state": {"method": "r²SCAN+rVV10", "program": "dft", "energy_above_hull_meV_per_atom": 0, "magnetic_order": "none"}, "notes_on_the_results": {"notes": ["Relaxing moves the nearest atoms: 1 Ga by 0.25 Å inwards; 3 Te by between 0.94 Å inwards and 0.07 Å outwards. The only distance that shortens by 0.4 Å or more, to under 3.6 Å, is Ga–Te, from 4.37 to 2.75 Å.", "It has no moment in this cell, where both spins share an odd number of electrons equally, though a lone vacancy would have at least one unpaired. The crystal's gap in r²SCAN+rVV10 is 0.50 eV, and the vacancy leaves 1.0 holes in the valence band or near it. Electrons or holes crowd the band of so small a cell, and an estimate of that, 0.24 eV, has been taken off the energy. Even so, the vacancy's energy can lie 0.5 eV from a lone one's.", "A learned potential (PET-OMat) gave DFT its first guess. It also pushed the atoms around this vacancy to look for other minima, and the lowest that it reached in that way led DFT to the form that counts. Such a search can miss a still lower one. A further starting structure for DFT had a new bond between two of the vacancy's anions. That gave no clearly lower form. Also relaxed: the same site from a starting structure with bonded anions, 0.08 eV higher (its largest move is Ga's 0.87 Å and its shortest new contact is Ga–Te at 2.97 Å); the same site from its first guess, 0.18 eV higher (its largest move is Ga's 1.21 Å and its shortest new contact is Ga–Te at 3.02 Å)."]}, "run_times": {"this_property": ["The learned potential PET-OMat, relaxations of a supercell with a vacancy (71 atoms, 1 defect position): 47 s on 16 vCPUs (AMD EPYC).", "r²SCAN+rVV10 relaxation in a fixed cell, 5 runs (2×2×2 k-mesh): from 71 s (71 atoms, 5 steps) to 2.7 min (71 atoms, 10 steps) on 16 vCPUs (AMD EPYC), summing to 9.6 min.", "r²SCAN+rVV10 single point, 11 runs (71 atoms): from 32 s (2×2×2 k-mesh) to 2.5 min (3×3×3 k-mesh) on 16 vCPUs, summing to 17 min.", "r²SCAN+rVV10 single point, 2 runs (8 atoms): 8 s (72 k-points) and 9 s (243 k-points) on 4 vCPUs (AMD EPYC).", "Together these used 7.3 vCPU-hours.", "Its runs, timed or not, include those on the perfect crystal, but not any shared ones behind its element's energy."]}}